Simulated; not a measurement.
{"formula": "LaS", "space_group": "P6_3/mmc", "property": "electric field gradients and quadrupole couplings", "method": {"name": "r²SCAN+rVV10", "program": "dft", "known_error": "These runs use the DFT code's usual PAW data, as the ground state did."}, "notes": ["The gradients are for atoms at rest. Vzz is the tensor's principal value of largest size. A coupling is the size of eQVzz/h, for the isotope's tabulated quadrupole moment Q (Stone, IAEA, INDC(NDS)-0833, 2021).", "The gradients are those of the magnetic state, whose order, uneven filling of the orbitals or slight distortion can give a site a gradient or an asymmetry that the structure's symmetry forbids. Where it makes a site's atoms differ, the largest is given. An NQR line leaves out the hyperfine field of that order, which would split it."], "caution": "Some of these results are doubtful; see the notes after them.", "structure": {"cell": {"a": 4.067, "c": 7.147}, "sites": [["La", "2c", "1/3", "2/3", 0.25], ["S", "2a", 0, 0, 0]], "relaxed_in": "r²SCAN+rVV10", "starting_structure": "a calculated one from the Open Quantum Materials Database"}, "values": {"sites": {"La": {"Vzz_1e21_V_per_m2": -0.15, "asymmetry": 0.0, "Vzz_axis": "along c", "isotope": "139La", "quadrupole_coupling_size_MHz": 0.768, "highest_NQR_line_MHz": 0.164}, "S": {"Vzz_1e21_V_per_m2": -1.09, "asymmetry": 0.0, "isotope": "33S", "quadrupole_coupling_size_MHz": 1.83, "highest_NQR_line_MHz": 0.916}}}, "ground_state": {"method": "r²SCAN+rVV10", "program": "dft", "energy_above_hull_meV_per_atom": 65, "magnetic_order": "antiferromagnetic"}, "notes_on_the_results": {"notes": ["At S, a coarser mesh of k-points may change the gradient by up to a quarter, or by 0.04 × 10²¹ V/m² where it is small.", "The remaining notes are on the crystal's structure and ground state.", "The crystal lies 65 meV per atom above another structure of this formula, a measured one (COD 1539531) in space group Fm-3m.", "Only some starts reach its moments, and DFT often gives such a metal moments that the real one lacks, so this one's may not be real."]}, "run_times": {"this_property": ["r²SCAN+rVV10 single point with electric field gradients (4 atoms, 12,544 k-points, spin-polarised): 5.3 min on 4 vCPUs (Intel Xeon).", "r²SCAN+rVV10 single point with electric field gradients on a coarser k-mesh as a check (4 atoms, 4,800 k-points, spin-polarised): 2.1 min on 4 vCPUs (Intel Xeon).", "Together these used 30 vCPU-minutes."]}}